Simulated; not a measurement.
{"series": "infrared bands: on amorphous SiO₂ with 4.1 OH per nm²: Si(nPr)(OMe)₃ binds at O–H and loses L as HL", "what_changes": "which ligand L reacts", "about": "These values are gathered from the members' own records, and the series may have further members that aren't given here. A pair of members is compared in the methods that have both. The methods disagree on it if two put it in opposite orders, each by more than any stated margin, and it's otherwise too close to tell if one is within that margin. Signs are counted likewise. A percentage is null where the mean size is within the margin. Agreement between methods doesn't show that they're right.", "quantities": [{"quantity": "the harmonic wavenumber of the mean C–H stretch of CH₃ on O, after the step, in cm⁻¹", "methods_and_checks": ["Plane-wave PAW DFT on slabs in VASP 6.6.1, with each method's force constants at its own minimum, for the atoms around the named group alone. In the quantity's name, M stands for an added group's central atom, A for one of the face's own atoms other than C, N, O or a chalcogen, and Hal for a halogen. A mean is over r²SCAN+rVV10's modes of that motion, by our code's assignment, whatever their phase or intensity, so neither it nor a highest mode need be where a member's band peaks. The other methods' modes are matched to those. Anharmonicity, which these values lack, lowers a stretch of H by about 4%, or more if it's hydrogen-bonded. Against 27 measured bands of groups on oxides and nitrides, mostly as powders or films, r²SCAN+rVV10's wavenumbers (with anharmonicity for stretches of H, and otherwise harmonic) are a median 1.5% off, or 27 cm⁻¹, with 11 too high. 25 are within 6%, and the worst is 9% off. Of 24 differences of 20 cm⁻¹ or more between like bands, 19 have the right sign, and their median error is 60%. 2 more measured bands couldn't be matched with a calculated one. 1 hadn't finished, and couldn't turn the verdict. That missed our marks, which were a median of 2.5%, nine in ten within 6%, four signs in five, and differences to 50%."], "members": [{"member": "OMe", "r²SCAN+rVV10": 3077.0, "rev-vdW-DF2": 2992.0, "PBEsol": 3002.0}, {"member": "nPr", "r²SCAN+rVV10": 3073.0, "rev-vdW-DF2": 2989.0, "PBEsol": 2999.0}], "agreement": {"margin": 10.0, "all methods": {"on_each_member's_sign": {"agree": 2, "disagree": 0}, "on_each_pair's_order": {"agree": 0, "disagree": 0, "too_close_to_tell": 1}}, "rev-vdW-DF2 against r²SCAN+rVV10": {"on_each_member's_sign": {"agree": 2, "disagree": 0}, "on_each_pair's_order": {"agree": 0, "disagree": 0, "too_close_to_tell": 1}, "mean_difference": -84.5, "mean_absolute_difference_as_percent_of_the_mean_size": 2.7, "mean_absolute_difference_in_changes_between_members_as_percent_of_their_mean_size": null}, "PBEsol against r²SCAN+rVV10": {"on_each_member's_sign": {"agree": 2, "disagree": 0}, "on_each_pair's_order": {"agree": 0, "disagree": 0, "too_close_to_tell": 1}, "mean_difference": -74.5, "mean_absolute_difference_as_percent_of_the_mean_size": 2.4, "mean_absolute_difference_in_changes_between_members_as_percent_of_their_mean_size": null}}}, {"quantity": "the harmonic wavenumber of the mean umbrella of CH₃ on O, after the step, in cm⁻¹", "methods_and_checks": ["Plane-wave PAW DFT on slabs in VASP 6.6.1, with each method's force constants at its own minimum, for the atoms around the named group alone. In the quantity's name, M stands for an added group's central atom, A for one of the face's own atoms other than C, N, O or a chalcogen, and Hal for a halogen. A mean is over r²SCAN+rVV10's modes of that motion, by our code's assignment, whatever their phase or intensity, so neither it nor a highest mode need be where a member's band peaks. The other methods' modes are matched to those. Anharmonicity, which these values lack, lowers a stretch of H by about 4%, or more if it's hydrogen-bonded. Against 27 measured bands of groups on oxides and nitrides, mostly as powders or films, r²SCAN+rVV10's wavenumbers (with anharmonicity for stretches of H, and otherwise harmonic) are a median 1.5% off, or 27 cm⁻¹, with 11 too high. 25 are within 6%, and the worst is 9% off. Of 24 differences of 20 cm⁻¹ or more between like bands, 19 have the right sign, and their median error is 60%. 2 more measured bands couldn't be matched with a calculated one. 1 hadn't finished, and couldn't turn the verdict. That missed our marks, which were a median of 2.5%, nine in ten within 6%, four signs in five, and differences to 50%."], "members": [{"member": "OMe", "r²SCAN+rVV10": 1475.0, "rev-vdW-DF2": 1431.0, "PBEsol": 1411.0}, {"member": "nPr", "r²SCAN+rVV10": 1471.0, "rev-vdW-DF2": 1428.0, "PBEsol": 1409.0}], "agreement": {"margin": 10.0, "all methods": {"on_each_member's_sign": {"agree": 2, "disagree": 0}, "on_each_pair's_order": {"agree": 0, "disagree": 0, "too_close_to_tell": 1}}, "rev-vdW-DF2 against r²SCAN+rVV10": {"on_each_member's_sign": {"agree": 2, "disagree": 0}, "on_each_pair's_order": {"agree": 0, "disagree": 0, "too_close_to_tell": 1}, "mean_difference": -43.5, "mean_absolute_difference_as_percent_of_the_mean_size": 3.0, "mean_absolute_difference_in_changes_between_members_as_percent_of_their_mean_size": null}, "PBEsol against r²SCAN+rVV10": {"on_each_member's_sign": {"agree": 2, "disagree": 0}, "on_each_pair's_order": {"agree": 0, "disagree": 0, "too_close_to_tell": 1}, "mean_difference": -63.0, "mean_absolute_difference_as_percent_of_the_mean_size": 4.3, "mean_absolute_difference_in_changes_between_members_as_percent_of_their_mean_size": null}}}, {"quantity": "the harmonic wavenumber of the highest heavy-atom stretch of O on A and M, after the step, in cm⁻¹", "methods_and_checks": ["Plane-wave PAW DFT on slabs in VASP 6.6.1, with each method's force constants at its own minimum, for the atoms around the named group alone. In the quantity's name, M stands for an added group's central atom, A for one of the face's own atoms other than C, N, O or a chalcogen, and Hal for a halogen. A mean is over r²SCAN+rVV10's modes of that motion, by our code's assignment, whatever their phase or intensity, so neither it nor a highest mode need be where a member's band peaks. The other methods' modes are matched to those. Anharmonicity, which these values lack, lowers a stretch of H by about 4%, or more if it's hydrogen-bonded. Against 27 measured bands of groups on oxides and nitrides, mostly as powders or films, r²SCAN+rVV10's wavenumbers (with anharmonicity for stretches of H, and otherwise harmonic) are a median 1.5% off, or 27 cm⁻¹, with 11 too high. 25 are within 6%, and the worst is 9% off. Of 24 differences of 20 cm⁻¹ or more between like bands, 19 have the right sign, and their median error is 60%. 2 more measured bands couldn't be matched with a calculated one. 1 hadn't finished, and couldn't turn the verdict. That missed our marks, which were a median of 2.5%, nine in ten within 6%, four signs in five, and differences to 50%."], "members": [{"member": "OMe", "note": "Here it's the highest heavy-atom stretch of O on two Si.", "r²SCAN+rVV10": 1166.0, "rev-vdW-DF2": 1126.0, "PBEsol": 1118.0}, {"member": "nPr", "note": "Here it's the highest heavy-atom stretch of O on two Si.", "r²SCAN+rVV10": 1136.0, "rev-vdW-DF2": 1098.0, "PBEsol": 1117.0}], "agreement": {"margin": 10.0, "all methods": {"on_each_member's_sign": {"agree": 2, "disagree": 0}, "on_each_pair's_order": {"agree": 0, "disagree": 0, "too_close_to_tell": 1}}, "rev-vdW-DF2 against r²SCAN+rVV10": {"on_each_member's_sign": {"agree": 2, "disagree": 0}, "on_each_pair's_order": {"agree": 1, "disagree": 0}, "mean_difference": -39.0, "mean_absolute_difference_as_percent_of_the_mean_size": 3.4, "mean_absolute_difference_in_changes_between_members_as_percent_of_their_mean_size": 6.7}, "PBEsol against r²SCAN+rVV10": {"on_each_member's_sign": {"agree": 2, "disagree": 0}, "on_each_pair's_order": {"agree": 0, "disagree": 0, "too_close_to_tell": 1}, "mean_difference": -33.5, "mean_absolute_difference_as_percent_of_the_mean_size": 2.9, "mean_absolute_difference_in_changes_between_members_as_percent_of_their_mean_size": 96.7}}}]}